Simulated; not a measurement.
{"formula": "UIBr6", "space_group": "C2/m", "property": "band gap", "method": {"name": "HSE06, without phonons or spin–orbit coupling", "program": "dft", "known_error": "We have no test on such magnets, and in our tests on four magnetic dioxides of actinides HSE06 missed the measured gap by 0.3 eV on average."}, "notes": ["The least direct gap is taken within one spin.", "HSE06's band edges were sought on its k-mesh, at points where the ground state's bands lie at or near their edges, and where its own levels pointed to a narrower gap. So a place that symmetry doesn't fix is usually taken from those bands, and is only rough.", "Spin–orbit coupling, which is left out, splits a partly filled f shell, and may change this gap markedly.", "Coordinates of k are in the reciprocal axes of the conventional cell.", "The remaining notes are on the crystal's structure and ground state.", "A partly filled 5f shell has several states in r²SCAN, and a calculation can end in one that is up to 0.1 eV per atom above the lowest, with another gap and another ranking of the magnetic orders.", "The ground state's moments on uranium are the spins alone, without the orbital moments that spin–orbit coupling brings. The real moments on uranium, and their order, may be quite different, or they may vanish.", "r²SCAN puts the filled 5f levels of uranium too high and the empty ones too low, so the real gap may be much wider than r²SCAN's, as it was by 1.5 to 2 eV in our tests of three dioxides.", "r²SCAN+rVV10 can choose the wrong magnetic order, or give one to a crystal that really has none."], "caution": "The crystal's structure or ground state is in some doubt; see the notes after the results.", "values": {"band_gap_eV": 2.27, "gap_type": "indirect, but nearly direct", "valence_top_at": "zone-boundary point k = (0, 1, 0.5)", "conduction_bottom_at": "near k = (0.48, 0, −0.48)", "least_direct_gap_eV": 2.28, "least_direct_gap_at": "near k = (0.5, 0, −0.5)", "band_gap_with_spin_orbit_eV": null}, "structure": {"cell": {"a": 6.949, "b": 11.319, "c": 8.538, "beta": 110.48}, "sites": [["U", "2a", 0, 0, 0], ["I", "2d", 0, 0.5, 0.5], ["Br", "4i", 0.4296, 0, 0.1679], ["Br", "8j", 0.0475, 0.1632, 0.7958]], "relaxed_in": "r²SCAN+rVV10", "starting_structure": "a calculated one from the Alexandria database"}, "ground_state": {"method": "r²SCAN+rVV10", "program": "dft", "energy_above_hull_meV_per_atom": 35, "band_gap_eV": 1.31, "band_gap_with_spin_orbit_eV": 1.12, "magnetic_order": "ferromagnetic", "kind_of_order_is_decided_in_this_method": false}, "notes_on_the_results": {"notes": ["Both edges belong to the majority spin.", "HSE06 with spin–orbit coupling isn't set up here for magnets. The change that the coupling makes in r²SCAN+rVV10 would leave a gap of 2.08 eV, but what it does to this partly filled shell there needn't hold in HSE06.", "The remaining notes are on the crystal's structure and ground state.", "The magnetic order is undecided, since the lowest states are too close to rank with confidence."]}, "run_times": {"this_property": ["HSE06 single point with band energies, 2 runs (8 atoms, 24 k-points, bands at 4 k-points, spin-polarised): 3.1 to 5.6 min each on 16 vCPUs (Intel Xeon).", "PBEsol+U single point, 2 runs (8 atoms, 12 k-points, spin-polarised): 5 to 29 s each on 4 vCPUs.", "PBEsol+U search for the lowest filling of the orbitals (8 atoms, 12 k-points, spin-polarised, light settings): 42 s on 4 vCPUs (AMD EPYC).", "Together these used 2.4 vCPU-hours."]}}